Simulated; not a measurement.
{"formula": "Cr2Zn2Al7", "space_group": "C2/m", "property": "altermagnetism and spin splitting", "method": {"name": "r²SCAN", "program": "dft", "known_error": "Its classing of a given order agreed with a second analysis for all 137 antiferromagnets in our tests, so it is as sure as the calculated order and structure."}, "notes": ["The remaining notes are on the crystal's structure and ground state.", "r²SCAN puts the magnetic metals Cr, Fe and Co too low in energy beside many of their compounds, so one that has been made can seem unstable, most of all where that element is among its competing phases.", "r²SCAN can give a metal moments that are too large, or that the real one lacks, and can choose the wrong order."], "structure": {"cell": {"a": 6.572, "b": 8.056, "c": 6.532, "beta": 107.51}, "sites": [["Cr", "4i", 0.3924, 0, 0.6732], ["Zn", "4g", 0, 0.284, 0], ["Al", "2c", 0, 0, 0.5], ["Al", "4i", 0.1947, 0, 0.9608], ["Al", "8j", 0.2011, 0.3037, 0.6685]], "relaxed_in": "r²SCAN", "starting_structure": "a calculated one from the Alexandria database"}, "values": {"is_altermagnet": false, "largest_spin_moment_within_a_sphere_μB": 2.17}, "ground_state": {"method": "r²SCAN", "program": "dft", "energy_above_hull_meV_per_atom": 66, "magnetic_order": "antiferromagnetic"}, "notes_on_the_results": {"notes": ["In the calculated order, spins are parallel out to 4.07 Å, and opposed in all of the Cr–Cr pairs at 4.72 Å and in none at 4.97 Å. The real crystal's pattern can be another.", "It isn't an altermagnet, since a translation takes one spin's atoms to the other's, which makes the two spins' bands the same at every k-point. None of the orders that were searched is one."]}}